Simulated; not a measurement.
{"formula": "C14H17NO", "space_group": "P-1", "property": "electric field gradients and quadrupole couplings", "method": {"name": "r²SCAN+rVV10", "program": "dft", "known_error": "In our tests on 74 crystals, 83 quadrupole couplings of various elements lay typically 10% from the measured ones, and within 25% four times in five, though small ones can be far off."}, "notes": ["The gradients are for atoms at rest. Vzz is the tensor's principal value of largest size. A coupling is the size of eQVzz/h, for the isotope's tabulated quadrupole moment Q (Stone, IAEA, INDC(NDS)-0833, 2021). A site's number counts its element's sites in the structure's order.", "Our tests had no ²H, and no ¹⁴N in a molecule. Where water or a CH₃, NH₃ or NH₄ group turns, a measured coupling is an average, and can be far smaller.", "The remaining notes are on the crystal's structure and ground state.", "In a crystal of molecules, the gap in r²SCAN+rVV10 was typically 35 to 45% narrower than by G₀W₀ in our tests."], "caution": "Some of these results are doubtful; see the notes after them.", "structure": {"cell": {"a": 6.554, "b": 8.225, "c": 11.072, "alpha": 68.45, "beta": 81.39, "gamma": 81.85}, "sites": [["C", "2i", 0.0008, 0.2688, 0.4317], ["C", "2i", 0.0308, 0.7493, 0.7849], ["C", "2i", 0.0377, 0.1997, 0.6716], ["C", "2i", 0.0467, 0.2591, 0.0889], ["C", "2i", 0.0865, 0.7734, 0.9972], ["C", "2i", 0.0899, 0.2791, 0.2983], ["C", "2i", 0.1232, 0.1828, 0.5429], ["C", "2i", 0.1968, 0.8066, 0.3061], ["C", "2i", 0.1938, 0.6593, 0.5475], ["C", "2i", 0.2522, 0.2976, 0.0426], ["C", "2i", 0.2932, 0.3195, 0.2502], ["C", "2i", 0.3001, 0.6644, 0.4174], ["C", "2i", 0.3409, 0.3053, 0.9079], ["C", "2i", 0.3715, 0.3282, 0.1247], ["H", "2i", 0.0017, 0.8567, 0.0489], ["H", "2i", 0.0753, 0.3263, 0.6705], ["H", "2i", 0.1146, 0.0971, 0.7495], ["H", "2i", 0.1374, 0.6497, 0.0722], ["H", "2i", 0.1872, 0.786, 0.7482], ["H", "2i", 0.2241, 0.8357, 0.9413], ["H", "2i", 0.233, 0.9352, 0.3004], ["H", "2i", 0.2407, 0.3925, 0.835], ["H", "2i", 0.2565, 0.7924, 0.2128], ["H", "2i", 0.279, 0.59, 0.6317], ["H", "2i", 0.2984, 0.5349, 0.4098], ["H", "2i", 0.3554, 0.1763, 0.8981], ["H", "2i", 0.3916, 0.3433, 0.3111], ["H", "2i", 0.4637, 0.684, 0.4112], ["H", "2i", 0.494, 0.3531, 0.8834], ["H", "2i", 0.4688, 0.0354, 0.4007], ["H", "2i", 0.5294, 0.3604, 0.0895], ["O", "2i", 0.404, 0.0207, 0.6343], ["N", "2i", 0.2983, 0.0971, 0.5242]], "relaxed_in": "r²SCAN+rVV10", "starting_structure": "a measured one from the Crystallography Open Database"}, "values": {"sites": {"C1": {"Vzz_1e21_V_per_m2": 1.98, "asymmetry": 0.88}, "C2": {"Vzz_1e21_V_per_m2": 2.62, "asymmetry": 0.09}, "C3": {"Vzz_1e21_V_per_m2": -0.85, "asymmetry": 0.87}, "C4": {"Vzz_1e21_V_per_m2": 2.76, "asymmetry": 0.36}, "C5": {"Vzz_1e21_V_per_m2": 0.55, "asymmetry": 0.39}, "C6": {"Vzz_1e21_V_per_m2": 2.48, "asymmetry": 0.48}, "C7": {"Vzz_1e21_V_per_m2": 2.57, "asymmetry": 0.29}, "C8": {"Vzz_1e21_V_per_m2": -0.81, "asymmetry": 0.74}, "C9": {"Vzz_1e21_V_per_m2": 2.87, "asymmetry": 0.31}, "C10": {"Vzz_1e21_V_per_m2": 2.67, "asymmetry": 0.39}, "C11": {"Vzz_1e21_V_per_m2": 2.59, "asymmetry": 0.21}, "C12": {"Vzz_1e21_V_per_m2": -0.47, "asymmetry": 0.82}, "C13": {"Vzz_1e21_V_per_m2": 0.52, "asymmetry": 0.86}, "C14": {"Vzz_1e21_V_per_m2": 2.72, "asymmetry": 0.21}, "H1": {"Vzz_1e21_V_per_m2": 2.82, "asymmetry": 0.03, "isotope": "2H", "quadrupole_coupling_size_MHz": 0.195, "highest_NQR_line_MHz": 0.147}, "H2": {"Vzz_1e21_V_per_m2": 2.68, "asymmetry": 0.02, "isotope": "2H", "quadrupole_coupling_size_MHz": 0.185, "highest_NQR_line_MHz": 0.14}, "H3": {"Vzz_1e21_V_per_m2": 2.8, "asymmetry": 0.02, "isotope": "2H", "quadrupole_coupling_size_MHz": 0.194, "highest_NQR_line_MHz": 0.146}, "H4": {"Vzz_1e21_V_per_m2": 2.71, "asymmetry": 0.02, "isotope": "2H", "quadrupole_coupling_size_MHz": 0.187, "highest_NQR_line_MHz": 0.142}, "H5": {"Vzz_1e21_V_per_m2": 2.78, "asymmetry": 0.08, "isotope": "2H", "quadrupole_coupling_size_MHz": 0.192, "highest_NQR_line_MHz": 0.148}, "H6": {"Vzz_1e21_V_per_m2": 2.79, "asymmetry": 0.02, "isotope": "2H", "quadrupole_coupling_size_MHz": 0.193, "highest_NQR_line_MHz": 0.146}, "H7": {"Vzz_1e21_V_per_m2": 2.72, "asymmetry": 0.02, "isotope": "2H", "quadrupole_coupling_size_MHz": 0.188, "highest_NQR_line_MHz": 0.142}, "H8": {"Vzz_1e21_V_per_m2": 2.78, "asymmetry": 0.03, "isotope": "2H", "quadrupole_coupling_size_MHz": 0.192, "highest_NQR_line_MHz": 0.145}, "H9": {"Vzz_1e21_V_per_m2": 2.81, "asymmetry": 0.03, "isotope": "2H", "quadrupole_coupling_size_MHz": 0.194, "highest_NQR_line_MHz": 0.147}, "H10": {"Vzz_1e21_V_per_m2": 2.86, "asymmetry": 0.06, "isotope": "2H", "quadrupole_coupling_size_MHz": 0.198, "highest_NQR_line_MHz": 0.151}, "H11": {"Vzz_1e21_V_per_m2": 2.69, "asymmetry": 0.02, "isotope": "2H", "quadrupole_coupling_size_MHz": 0.186, "highest_NQR_line_MHz": 0.14}, "H12": {"Vzz_1e21_V_per_m2": 2.76, "asymmetry": 0.02, "isotope": "2H", "quadrupole_coupling_size_MHz": 0.191, "highest_NQR_line_MHz": 0.144}, "H13": {"Vzz_1e21_V_per_m2": 2.92, "asymmetry": 0.06, "isotope": "2H", "quadrupole_coupling_size_MHz": 0.202, "highest_NQR_line_MHz": 0.154}, "H14": {"Vzz_1e21_V_per_m2": 2.73, "asymmetry": 0.03, "isotope": "2H", "quadrupole_coupling_size_MHz": 0.189, "highest_NQR_line_MHz": 0.143}, "H15": {"Vzz_1e21_V_per_m2": 2.81, "asymmetry": 0.03, "isotope": "2H", "quadrupole_coupling_size_MHz": 0.194, "highest_NQR_line_MHz": 0.147}, "H16": {"Vzz_1e21_V_per_m2": 2.88, "asymmetry": 0.23, "isotope": "2H", "quadrupole_coupling_size_MHz": 0.199, "highest_NQR_line_MHz": 0.16}, "H17": {"Vzz_1e21_V_per_m2": 2.88, "asymmetry": 0.06, "isotope": "2H", "quadrupole_coupling_size_MHz": 0.199, "highest_NQR_line_MHz": 0.152}, "O": {"Vzz_1e21_V_per_m2": 19.9, "asymmetry": 0.64, "isotope": "17O", "quadrupole_coupling_size_MHz": 12.3, "highest_NQR_line_MHz": 3.47}, "N": {"Vzz_1e21_V_per_m2": -10.1, "asymmetry": 0.83, "Vzz_axis": "at 35° to its shortest bond (to C)", "isotope": "14N", "quadrupole_coupling_size_MHz": 4.98, "highest_NQR_line_MHz": 4.76}}}, "ground_state": {"method": "r²SCAN+rVV10", "program": "dft", "energy_above_hull_meV_per_atom": 175, "magnetic_order": "none"}, "notes_on_the_results": {"notes": ["By Löwdin's projections, N's p orbital along the axis of Vzz holds 1.50 electrons, and the two across it 1.07 each on average. These counts move charge from anions to cations, so they compare only between sites with like neighbours, and to about 0.03 electron. In our tests such counts followed large changes of a gradient, but not always those of about 10%.", "Where the asymmetry is near 1, Vzz's sign and axis say little.", "The remaining notes are on the crystal's structure and ground state.", "Its volume ends 10% smaller and its cell's b ends 6% shorter than in the measured structure from which it began. The calculation leaves out thermal and zero-point expansion."]}, "run_times": {"this_property": ["r²SCAN+rVV10 single point with electric field gradients (66 atoms, 72 k-points): 25 s on 16 vCPUs (AMD EPYC).", "r²SCAN+rVV10 single point (66 atoms, 72 k-points): 32 s on 16 vCPUs (AMD EPYC).", "Together these used 15 vCPU-minutes."]}}